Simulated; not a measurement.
{"formula": "LaScO2Se", "space_group": "Cmcm", "property": "band gap", "method": {"name": "HSE06, without phonons or spin–orbit coupling, but for the values that name the coupling", "program": "dft", "known_error": "In our tests on 150 semiconductors to which it gave 1 to 4 eV, HSE06 missed the measured gap by 0.3 eV on average, and was up to about 1 eV too narrow in ionic ones."}, "notes": ["HSE06's band edges were sought on its k-mesh, at points where the ground state's bands lie at or near their edges, and where its own levels pointed to a narrower gap. So a place that symmetry doesn't fix is usually taken from those bands, and is only rough.", "The change that spin–orbit coupling makes to the gap is from HSE06 made self-consistent with it.", "In our tests on 16 gaps under 4 eV, HSE06 with the coupling was 0.2 eV narrower than measured on average, and it can be 1 eV narrower in an ionic crystal.", "Coordinates of k are in the reciprocal axes of the conventional cell."], "values": {"band_gap_eV": 3.07, "gap_type": "indirect", "valence_top_at": "near k = (0.21, 0, 0.2)", "conduction_bottom_at": "zone-boundary point k = (0, 1, 0)", "least_direct_gap_eV": 3.19, "least_direct_gap_at": "zone-boundary point k = (0, 1, 0)", "band_gap_with_spin_orbit_eV": 2.97, "valence_top_with_spin_orbit_at": "Γ", "least_direct_gap_with_spin_orbit_eV": 3.09}, "structure": {"cell": {"a": 5.478, "b": 12.254, "c": 5.397}, "sites": [["La", "4c", 0, 0.1125, 0.25], ["Sc", "4c", 0, 0.4316, 0.25], ["O", "8e", 0.2643, 0, 0], ["Se", "4c", 0, 0.7502, 0.25]], "relaxed_in": "r²SCAN", "starting_structure": "a calculated one from the Alexandria database"}, "ground_state": {"method": "r²SCAN", "program": "dft", "energy_above_hull_meV_per_atom": 95, "band_gap_eV": 2.63, "magnetic_order": "none"}, "run_times": {"this_property": ["HSE06 single point with band energies (10 atoms, 75 k-points, bands at 10 k-points): 25 s on 16 vCPUs (AMD EPYC).", "r²SCAN+SOC single point with band energies (10 atoms, 36 k-points, with a search for the band edges over many further k-points): 11 s on 16 vCPUs (AMD EPYC).", "HSE06+SOC single point with band energies (10 atoms, 75 k-points, bands at 2 k-points): 2.7 min on 16 vCPUs (AMD EPYC).", "Together these used 53 vCPU-minutes."]}}